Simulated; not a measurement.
{"step": "Ti(CH3CH(CH3)O)4(NH2)* → Ti(CH3CH(CH3)O)4* + NH2*", "face": "TiN(100)", "about": "Part of a network of reactions for the thermal atomic layer deposition of TiN on itself. The slab was cut from the crystal at rev-vdW-DF2's lattice (a = 4.230 Å), and is 6.4 Å thick, with its lowest 50% of atoms held and N and Ti outermost. In rev-vdW-DF2 it had the lowest surface energy of 6 endings with the film's own formula, of 6 low-index faces that aren't polar, each in its smallest cell. In rev-vdW-DF2's tests of this slab with Cl, CO and an adatom, a finer k-mesh than the energies' moved an energy of adsorption by up to 0.03 eV (1.4%), a wider cell (where the site was the same) by 0.010 eV (0.5%), and more held layers by 0.12 eV (6.2%), where the percentages are of those energies' mean size. Its low work function can bring the program's warning of density in the vacuum, but 7.5 Å more vacuum moved the energies of NH₃, NH₂ and Br by under 0.001 eV (0.1% of their binding). Vibrations are taken on a rigid slab, so by the reduced mass the stretch of a bond to one of its N, other than H's, can be a quarter or more too low.", "method": "Plane-wave PAW DFT in our DFT code. rev-vdW-DF2 made the structures and vibrations, from starts that learned potentials proposed, and r²SCAN+rVV10, optB88-vdW and RPBE are single points on those structures. optB88-vdW is close kin to rev-vdW-DF2, so their agreement shows little, and RPBE has no dispersion, so it binds large fragments too weakly. A star marks what is adsorbed. Each fragment is alone in its cell on a clean face, where a film that grows is crowded and rough. Energies are electronic, with no zero-point energy unless they say so. The slab is Ti60N60, with its lowest 60 atoms held, in a cell of 1.34 nm² by 27.5 Å, with a dipole correction. Its k-mesh is 2×2 shifted for structures and 2×2 shifted for energies, which are extrapolated from a Gaussian smearing of 0.2 eV. Each energy had a search for lower electronic states. rev-vdW-DF2's also tested for a magnet, and the other methods have spin only where it found one. Wavenumbers are with the slab held still, so by the reduced mass the stretch of a bond to one of its atoms is too low, by up to about half where that atom is much the lighter. Reactants and products are each at their lowest found, and apart, from runs that aren't among those timed here. For a metal complex that any cycle doses, a whole silane, H2, O2, O3 and N2O, that is only among the forms in which it lands from the gas. Atoms count as bonded within 1.22 times the sum of their covalent radii plus 0.1 Å, and hollows of different stacking aren't told apart.", "search": "The learned potential PET-MAD began 18 scans and 40 guesses with the bonds half made, and refined the lowest, which it also tried at 24 other places. Another learned potential climbed from 32 copies of the lowest tops. DFT tried 2 of the lowest paths, and a lower one may exist. Moves between sites and conformers are taken to be faster than the step. One calculator jumped between all these structures, which is the likely cause of any warning on its trajectory's energy.", "known_errors": ["Against 15 barriers of small molecules on Ru, Rh, Ir and NiAl, derived from measurements (three are those of functionals that match molecular beams, one of them RPBE), the mean absolute error was 0.41 eV (46% of the mean size) in rev-vdW-DF2, 0.50 (55%) in r²SCAN+rVV10, 0.35 (39%) in optB88-vdW and 0.16 (18%) in RPBE. On average rev-vdW-DF2 put the 7 from the gas 0.56 eV (77%) too low, the 5 splittings on the surface 0.29 eV (31%) too low and the 3 recombinations 0.28 eV (22%) too high. In rev-vdW-DF2, 29 differences between them of over 0.2 eV (0.87 on average) were 58% off, and 86% had the right sign. So rev-vdW-DF2 missed our pass mark (0.2 eV and 25%, with differences under 50% off and 85% right in sign). RPBE met it. Trends between faces are barely tested. No measured case had a halogen, a precursor or a large ligand, or was on Mo or a silicide.", "In all 26 whole reactions that were checked against tabulated enthalpies (of metal halides, carbonyls and RuO₄), all four methods put the way from the gaseous precursor to the film too far uphill, by a mean 1.6 to 1.9 eV a molecule (47% to 57% of the mean size). Their spread doesn't show this error, and how it's shared among the steps is unknown.", "A random 162 steps were searched again on PET-MAD alone, about three times as hard and from another seed. In rev-vdW-DF2 its top was over 0.1 eV lower (about 14% of a typical barrier) in 24, and that much higher in 11. Only 10 of the lower ones were converged saddles that lead to the products, and those were at most 0.5 eV lower.", "As a test of the program alone, VASP made r²SCAN+rVV10 single points on the same structures for 1099 steps of smaller fragments without spin. Its barriers differed from our DFT code's by a mean 0.004 eV (0.6% of their mean size), and by at most 0.03."], "outcome": "The top is a saddle that was converged on DFT's forces, with a negative curvature along its mode. DFT relaxations from its two sides gave the structures before and after it. Those could stop at 0.05 eV/Å, so either may be a shelf and no true minimum.", "top_above_the_reactants_eV": {"rev-vdW-DF2": 1.01, "r²SCAN+rVV10": 1.11, "optB88-vdW": 1.01, "RPBE": 0.93, "range": "0.18 eV, 18% of their mean size (0.10 eV without RPBE)"}, "reaction_energy_eV": {"rev-vdW-DF2": 0.42, "r²SCAN+rVV10": 0.44, "optB88-vdW": 0.37, "RPBE": 0.42, "range": "0.07 eV, 17% of their mean size (0.07 eV without RPBE)", "signs": "agree"}, "rates": {"about": "By transition-state theory, at kT/h over the highest in free energy of the top and the two sides, with no tunnelling, diffusion or count of equivalent paths. Where two fragments meet, a constant is per site, and is to be multiplied by both coverages. The adsorbate's atoms vibrate harmonically on a rigid slab, with imaginary modes and those under 50 cm⁻¹ raised to that, which understates the entropy of what is loosely bound.", "°C": [200, 300, 400], "forward": {"rev-vdW-DF2_zero_point_change_to_the_top_eV": -0.02, "rev-vdW-DF2_prefactor_over_the_top_at_300_°C_per_s": "1.2e+13", "log10_rate_constant_per_s": {"rev-vdW-DF2": [2.5, 4.4, 5.7], "r²SCAN+rVV10": [1.5, 3.5, 5.0], "optB88-vdW": [2.5, 4.4, 5.7], "RPBE": [3.3, 5.1, 6.3], "range": [1.8, 1.6, 1.3], "range_without_RPBE": [1.0, 0.9, 0.7]}}, "backward": {"rev-vdW-DF2_zero_point_change_to_the_top_eV": 0.04, "rev-vdW-DF2_prefactor_over_the_top_at_300_°C_per_s": "2.5e+12", "log10_rate_constant_per_s": {"rev-vdW-DF2": [5.6, 6.8, 7.6], "r²SCAN+rVV10": [4.8, 6.1, 7.0], "optB88-vdW": [5.1, 6.4, 7.2], "RPBE": [6.5, 7.5, 8.2], "range": [1.7, 1.4, 1.2], "range_without_RPBE": [0.8, 0.7, 0.6]}}}, "in_rev-vdW-DF2": {"apart": {"Ti(CH3CH(CH3)O)4(NH2)*": "Ti to 1 N and 4 Ti; O to 1 Ti (×3); N to 1 Ti", "Ti(CH3CH(CH3)O)4*": "Ti to 1 N and 4 Ti; O to 1 Ti (×4)", "NH2*": "N to 1 Ti"}, "along_the_path": {"before": {"eV_against_the_top_on_the_structures_mesh": -1.03, "parting_Ti1–N46_Å": 2.12, "bonded": "Ti to 1 N and 4 Ti; O to 1 Ti (×3); N to 1 Ti"}, "top": {"eV_against_the_top_on_the_structures_mesh": 0.0, "parting_Ti1–N46_Å": 3.12, "bonded": "Ti to 1 N and 4 Ti; O to 1 Ti (×3); N to 2 Ti"}, "after": {"eV_against_the_top_on_the_structures_mesh": -0.06, "parting_Ti1–N46_Å": 3.53, "bonded": "Ti to 1 N and 4 Ti; O to 1 Ti (×3); N to 2 Ti"}}, "at_the_top": {"bonds_to_the_slab_Å": {"Ti1–N(s)": [2.03], "Ti1–Ti(s)": [2.98, 3.05, 3.05, 3.14], "O12–Ti(s)": [2.11], "O34–Ti(s)": [2.07], "O45–Ti(s)": [2.09], "N46–Ti(s)": [2.13, 2.61]}, "own_bonds_Å": {"C2–C6": 1.53, "C6–C8": 1.52, "Ti1–O12": 1.94, "C6–O12": 1.44, "C13–C17": 1.53, "C17–C19": 1.53, "Ti1–O23": 1.87, "C17–O23": 1.4, "C24–C28": 1.53, "C28–C30": 1.53, "Ti1–O34": 2.03, "C28–O34": 1.43, "C35–C39": 1.53, "C39–C41": 1.53, "Ti1–O45": 2.01, "C39–O45": 1.43}, "bader_charge_e": -1.12, "bader_charges_e": {"Ti1": 2.02, "C2": -0.01, "C6": 0.51, "C8": 0.03, "O12": -1.13, "C13": 0.02, "C17": 0.58, "C19": 0.03, "O23": -1.13, "C24": -0.01, "C28": 0.53, "C30": 0.02, "O34": -1.16, "C35": 0.01, "C39": 0.52, "C41": 0.01, "O45": -1.16, "N46": -1.22}, "work_function_eV": {"clean": 3.18, "with_it": 2.75}, "d_band_centre_of_the_bonded_atoms_when_clean_eV": 0.79, "largest_move_of_a_slab_atom_Å": 0.2, "wavenumbers_cm-1": "131i 44 52 54 63 70 74 85 87 97 106 114 130 133 138 146 166 175 179 187 205 212 222 231 233 245 250 266 271 284 290 299 304 315 340 354 380 399 400 408 415 422 428 436 441 452 536 542 542 546 554 582 693 813 816 821 831 887 889 891 899 899 901 902 906 923 927 935 989 1087 1089 1094 1104 1107 1107 1109 1127 1141 1143 1145 1150 1302 1309 1312 1313 1314 1316 1317 1320 1324 1329 1333 1335 1337 1341 1347 1354 1410 1414 1417 1425 1428 1430 1431 1432 1435 1437 1438 1440 1451 1454 1465 1475 1481 2830 2874 2891 2900 2913 2914 2922 2924 2928 2932 2935 2938 2968 2970 2982 2984 2989 2993 2999 3003 3004 3005 3010 3015 3018 3018 3027 3028 3347 3455", "structure_Å": "Ti1 0.00 0.00 2.15; C2 0.52 3.99 2.85; H3 1.26 4.51 2.22; H4 0.39 4.60 3.76; H5 -0.45 3.93 2.34; C6 1.02 2.60 3.22; H7 0.37 2.18 4.01; C8 2.45 2.64 3.74; H9 3.14 2.97 2.94; H10 2.54 3.34 4.58; H11 2.77 1.64 4.08; O12 0.95 1.69 2.10; C13 -1.66 -1.73 5.39; H14 -1.65 -2.46 6.21; H15 -2.09 -2.20 4.50; H16 -2.30 -0.88 5.69; C17 -0.24 -1.23 5.09; H18 0.39 -2.13 4.90; C19 0.35 -0.48 6.28; H20 -0.26 0.41 6.50; H21 1.37 -0.14 6.06; H22 0.38 -1.12 7.18; O23 -0.23 -0.41 3.96; C24 3.98 -0.69 2.87; H25 4.58 -1.27 2.15; H26 4.56 -0.63 3.80; H27 3.83 0.34 2.50; C28 2.63 -1.37 3.12; H29 2.20 -0.92 4.04; C30 2.80 -2.87 3.34; H31 3.26 -3.34 2.45; H32 1.84 -3.36 3.54; H33 3.46 -3.06 4.20; O34 1.69 -1.12 2.07; C35 -4.03 0.32 2.98; H36 -4.61 0.32 3.92; H37 -4.67 0.79 2.22; H38 -3.81 -0.72 2.70; C39 -2.73 1.11 3.17; H40 -2.24 0.74 4.08; C41 -3.00 2.60 3.34; H42 -3.47 3.01 2.43; H43 -2.07 3.15 3.55; H44 -3.70 2.77 4.18; O45 -1.81 0.87 2.11; N46 -0.85 -2.99 1.86; H47 0.00 -2.87 2.43; H48 -1.63 -3.23 2.49; Ti(s) 1.04 1.78 0.00; Ti(s) 1.82 -1.19 0.00; Ti(s) -1.93 1.02 0.02; Ti(s) -1.18 -1.99 0.02; N(s) -0.07 -0.10 0.12; Ti(s) -0.44 -4.73 -0.04"}}, "notes": ["Whatever has over nine atoms other than H is in a wider cell than the rest. Each energy is taken against its own cell's clean slab."], "run_times": ["a search for a fragment's poses with the learned potential PET-MAD (168 atoms): 2,480 s on 16 vCPUs (Intel Xeon).", "a search for a step's saddles with the learned potential PET-MAD (168 atoms): 3,673 s on 16 vCPUs (Intel Xeon).", "rev-vdW-DF2 search for a saddle and its ends in our DFT code, with the learned potential PET-MAD choosing the steps (168 atoms): 1,038 s on 16 vCPUs (AMD EPYC).", "rev-vdW-DF2 relaxation of a slab in our DFT code (120 atoms): 53 s on 16 vCPUs (AMD EPYC).", "rev-vdW-DF2 single point on a slab in our DFT code, with a search for lower electronic states, 3 runs (120 to 168 atoms): 42 to 698 s each on 16 vCPUs (AMD EPYC, Intel Xeon).", "r²SCAN+rVV10 single point on a slab in our DFT code, with a search for lower electronic states, 2 runs (120 to 168 atoms): 413 to 595 s each on 16 vCPUs (Intel Xeon).", "optB88-vdW single point on a slab in our DFT code, with a search for lower electronic states, 2 runs (120 to 168 atoms): 58 to 130 s each on 16 vCPUs (AMD EPYC).", "RPBE single point on a slab in our DFT code, with a search for lower electronic states, 2 runs (120 to 168 atoms): 42 to 89 s each on 16 vCPUs (AMD EPYC).", "searches for saddles and their ends with a learned potential, and not DFT (168 atoms): 35 s on one shared H100.", "rev-vdW-DF2 force constants of an adsorbate by finite differences in our DFT code, 8 runs (168 atoms): 1,027 to 4,012 s each on 16 vCPUs (AMD EPYC, Intel Xeon)."]}